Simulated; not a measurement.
{"formula": "Y2Pt4ZnAl3", "space_group": "P-4m2", "property": "optical response and colour of a metal", "method": {"name": "r²SCAN", "program": "dft", "known_error": "In our tests on 21 metals, its reflectance near 633 nm missed the measured one by 4 percentage points in the median, but by 19 to 28 in copper, TiN and AuAl₂, and in an earlier test by 38 in VN."}, "notes": ["The spectrum is that of independent particles, without local fields or spin–orbit coupling. The free electrons' damping isn't calculated, but taken as 0.1 eV. The transitions between bands are smeared by 0.1 eV, and their lifetimes, which would smooth peaks and dips, are left out.", "A reflectance is a flat surface's at normal incidence, and the colour is that of its mirror reflection in daylight. They and ε are means over polarisations. The film is free-standing and has that mean ε, and the sunlight is AM1.5G. The sphere is far smaller than the wavelength, and a value for a range is a mean over photon energy. The dip is the lowest clear local minimum from 390 to 750 nm, and its place is only rough.", "The lowest plasmon is taken as the first energy at which ε₁ rises through zero with an ε₂ under 2, or under 5 if that zero is sharp. The strongest peak of energy loss can lie far higher. Over 8 eV ε₁ often grazes zero, so the plasmon can be many eV wide, and another zero could have counted. Its energy hasn't been tested against measurement."], "values": {"unscreened_plasma_energy_of_free_electrons_eV": 4.47, "least_unscreened_plasma_energy_over_polarisations_eV": 3.4, "polarisation_of_plasmon_and_onset": "across c", "lowest_plasmon_eV": 14.21, "interband_onset_eV": null, "reflectance_percent": {"450 nm": 40, "550 nm": 59, "633 nm": 63, "650 nm": 63}, "permittivity_at_633_nm": {"ε1": -7.9, "ε2": 14}, "dip_in_reflectance": {"wavelength_nm": 420, "reflectance_percent": 34}, "interband_ε2": {"0.5 eV": 80, "0.75 eV": 54, "1 eV": 38, "1.25 eV": 24, "1.5 eV": 23, "2 eV": 13, "3 eV": 7.4, "5 eV": 7.7}, "plasmonic_quality_−ε1/ε2_at_633_nm": 0.57, "colour_CIELAB": {"L*": 81, "a*": -2, "b*": 18, "C*": 18}, "sunlight_absorbed_by_an_opaque_piece_percent": 37, "daylight_through_a_10_nm_film_percent": 37, "width_of_hyperbolic_range_eV": 0.0, "absorption_of_a_small_sphere_in_water_um2_per_um3": {"400 to 700 nm": 26, "700 to 1350 nm": 5.0}, "mean_interband_ε2_from_800_to_2500_nm": 40}, "structure": {"cell": {"a": 4.099, "c": 10.788}, "sites": [["Y", "2g", 0, 0.5, 0.2544], ["Pt", "1a", 0, 0, 0], ["Pt", "1b", 0.5, 0.5, 0], ["Pt", "2g", 0, 0.5, 0.6428], ["Zn", "1c", 0.5, 0.5, 0.5], ["Al", "1d", 0, 0, 0.5], ["Al", "2g", 0, 0.5, 0.8695]], "relaxed_in": "r²SCAN", "starting_structure": "a calculated one from the Alexandria database"}, "ground_state": {"method": "r²SCAN", "program": "dft", "energy_above_hull_meV_per_atom": 23, "magnetic_order": "none"}, "notes_on_the_results": {"notes": ["The free electrons' plasma energy is 4.47 eV (4.9 across c and 3.4 along c). The plasmon is given for light polarised across c, where the crystal conducts best. That polarisation's ε₁ first rises through zero at 3.34 eV, but with an ε₂ of 8.4 that is too damped to count as a plasmon. The lowest zero that is sharp, or has little loss, is the plasmon at 14.21 eV. By axis, the lowest plasmons are: none under 8 eV (a zero at 3.34 eV is too damped) across c and 2.77 eV along c.", "Up to 8 eV, the mean ε₂ of the transitions between bands has a local peak of 10 at 3.8 eV. For light polarised across c, the ε₂ of the transitions between bands is already over 1 at 0.3 eV, the lowest energy that is looked at, so no onset is given. A clear window, in which it stays under 1 just above the plasmon, is looked for only where the plasmon lies under 5 eV.", "At 633 nm, by axis, ε is −5.8 + 15i across c and −12 + 11i along c. Depending on the polarisation, it reflects 58% across c and 71% along c, a contrast of 13 points.", "Between 0.5 and 5 eV, a small sphere of it in water absorbs with its most prominent peak at 2.68 eV, where its cross-section for each volume is 38 μm² per μm³ and ε is −1.2 + 4.3i for the polarisation that absorbs most. By 5 eV that cross-section has risen further, to 62. The sphere's plasmon needs ε₁ near −3.5 and a small ε₂.", "From 2.77 eV to 3.33 eV, ε₁ is negative for one polarisation and positive for another, and that is the widest of several such stretches. But to count as hyperbolic it has to be larger in size than ε₂ in both, and no such range is 0.05 eV wide. Within that stretch it comes nearest at 2.82 eV, where ε is −1.4 + 8.7i across c and 0.74 + 3.7i along c."]}, "run_times": {"this_property": ["r²SCAN single point with independent-particle optics (10 atoms, 324 k-points, 162-point k-mesh for the optics, 145 bands, k·p interpolation between the k-points): 1.7 min on 4 vCPUs (AMD EPYC)."]}}